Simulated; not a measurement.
{"reaction": "AlHI2 → AlI2 + H", "what": "Loss of H from hydridodiiodoaluminium as a radical, in the gas", "about": "Each species is calculated as one uncharged molecule in vacuum, in its lowest form found, whatever its form in a real solid, liquid or vapour. Molecules are chosen to fill series, and some have never been made.", "series": ["Loss of H from MHI2 as a radical, in the gas", "Loss of H from AlHZ2 as a radical, in the gas", "Loss of H from AlHₙI₃₋ₙ as a radical, in the gas"], "method": {"program": "The DFT code, in Gaussian basis sets, with all electrons and scalar relativity (X2C).", "structures": "Shapes, conformers and spins were searched with the learned potential OrbMol-v2. The lowest few of each spin were then relaxed in PBE0-D3(BJ), which also gave the harmonic vibrations. That used x2c-TZVPPall on C and H, and the energies' basis on other atoms.", "energies": "Single points on those structures, each with a search for lower electronic states, in x2c-TZVPPall (quadruple zeta from K on) with added diffuse functions, and with no counterpoise correction. Open shells are unrestricted, and so is a singlet where that lowers it. Each species has the spin that is lowest in ωB97M-V, which is the main method. ωB97M(2) is a double hybrid.", "CCSD(T)": "On restricted Hartree–Fock orbitals, in x2c-TZVPPall, plus MP2's change on going to x2c-QZVPPall with added diffuse functions. Hf to Hg instead have cc-pwCVTZ-PP and cc-pwCVQZ-PP, with core potentials. The valence is correlated, with any shells just under it, and the rest is frozen. It isn't extrapolated to a complete basis.", "thermal_terms": "An ideal gas at 1 bar, of rigid rotors with PBE0-D3(BJ)'s unscaled harmonic vibrations. The entropy of modes under about 100 cm⁻¹ is damped by Grimme's formula. Only one conformer counts, so entropies and free energies of floppy molecules are rough. All the methods share these terms, and the spin–orbit shift.", "charges_and_bond_orders": "Intrinsic charges and spin populations come from the DFT code's own form of intrinsic atomic orbitals, and bond orders are Wiberg–Mayer indices in similar orbitals.", "spin_orbit_coupling": "Its shift is that of self-consistent two-component PBE0, in a triple-zeta basis with spin–orbit core potentials on heavy atoms. A light degenerate radical has its first-order lowering instead, and a free F, Cl or Br atom has its hydride's shift plus that lowering (an atom's from the DFT code's built-in PBE atom)."}, "check_against_measurements": "This reaction counts as unchecked, as the check had too few cases like it. On 36 measured main-group bond enthalpies (nearly all to H, halogens or alkyls, and none of them to Ga or In), ωB97M-V is off by a mean of 10 kJ/mol (3.1%), and passes the marks that were set beforehand.", "check_of_the_search": "Of 139 random reactions that were searched again, with 2.5 times the effort and other random starts, 0 of 263 species and 2 of 32 saddles came out over 4 kJ/mol lower. The largest fall in a barrier was 41 kJ/mol (13%). The reaction enthalpies moved by a mean of 0.1 kJ/mol (0.04%). That leaves out 1 whose repeat hadn't ended.", "products_less_reactants": {"enthalpy_at_298_K_kJ_per_mol": {"ωB97M-V": 337.9, "PBE0-D3(BJ)": 313.5, "r²SCAN-D4": 316.7, "ωB97M(2)": 336.0, "CCSD(T)": 336.8}, "agreement": "The 5 values agree on its sign. They span 24 kJ/mol, or 7% of ωB97M-V's.", "its_parts_kJ_per_mol": {"ωB97M-V electronic energy": 352.2, "spin–orbit shift": -1.2, "PBE0-D3(BJ) zero-point energy": -18.2, "heating to 298 K": 5.2}, "PBE0-D3(BJ)_entropy_at_298_K_J_per_mol_K": 115, "ωB97M-V_Gibbs_energy_at_1_bar_kJ_per_mol": {"298 K": 303, "500 K": 280, "700 K": 256}, "D3(BJ)_dispersion's_part_of_PBE0's_value_kJ_per_mol": 0.6}, "the_broken_bond_in_PBE0-D3(BJ)": {"ligand": "H", "distances_Å": {"Al–H": 1.568}, "bond_order": 0.88, "relaxed_force_constant_N_per_m": 224, "ligand's_intrinsic_charge_e": -0.21, "ligand's_Bader_charge_e": -0.69, "electronic_energy_to_part_the_unrelaxed_fragments_kJ_per_mol": 327, "their_relaxation_afterwards_kJ_per_mol": {"the rest": -1, "the ligand": 0}}, "ceilings_on_the_rate": {"method": "A rough ceiling, as no path was searched: the equilibrium constant, times the rate at which the two products would rejoin if every collision of hard spheres 5 Å across did so, and at most kT/h. A barrier to rejoining, a change of spin or the need to line up makes the real rate lower, perhaps by powers of ten. It's the forward rate alone, in the high-pressure limit, so a small molecule at a reactor's pressure can be far slower, and a surface far faster. The rates aren't checked against measurements, and an error of 10 kJ/mol changes one 8-fold at 300 °C. The methods share their entropies, whose error can be tenfold too, and isn't in the spread.", "200 °C": {"log10_of_the_rate_per_s": {"ωB97M-V": -20.7, "PBE0-D3(BJ)": -18.0, "r²SCAN-D4": -18.3, "ωB97M(2)": -20.5, "CCSD(T)": -20.5}, "spread_across_methods_in_powers_of_ten": 2.7, "in_ωB97M-V": {"set_by": "the products' parting", "ΔH_kJ_per_mol": 339, "log10_of_the_prefactor_of_exp(−ΔH/RT)_per_s": 16.8}}, "300 °C": {"log10_of_the_rate_per_s": {"ωB97M-V": -14.2, "PBE0-D3(BJ)": -11.9, "r²SCAN-D4": -12.2, "ωB97M(2)": -14.0, "CCSD(T)": -14.1}, "spread_across_methods_in_powers_of_ten": 2.2, "in_ωB97M-V": {"set_by": "the products' parting", "ΔH_kJ_per_mol": 340, "log10_of_the_prefactor_of_exp(−ΔH/RT)_per_s": 16.8}}, "400 °C": {"log10_of_the_rate_per_s": {"ωB97M-V": -9.6, "PBE0-D3(BJ)": -7.7, "r²SCAN-D4": -8.0, "ωB97M(2)": -9.4, "CCSD(T)": -9.5}, "spread_across_methods_in_powers_of_ten": 1.9, "in_ωB97M-V": {"set_by": "the products' parting", "ΔH_kJ_per_mol": 340, "log10_of_the_prefactor_of_exp(−ΔH/RT)_per_s": 16.8}}}, "species": [{"species": "AlHI2", "name": "hydridodiiodoaluminium", "formula": "HAlI2", "spin": "singlet", "starts_relaxed": {"by the learned potential": 16, "by DFT, until clearly higher": 3}, "in_PBE0-D3(BJ)": {"bonds_to_the_centre": [{"ligand": "H", "count": 1, "distances_Å": {"Al–H": 1.568}, "bond_order": 0.88, "relaxed_force_constant_N_per_m": 224, "ligand's_intrinsic_charge_e": -0.21}, {"ligand": "I", "count": 2, "distances_Å": {"Al–I": 2.459}, "bond_order": 1.13, "relaxed_force_constant_N_per_m": 175, "ligand's_intrinsic_charge_e": -0.18}], "angles_degrees": {"H–Al–I": [121], "I–Al–I": [119]}, "centre's_charge_e": {"intrinsic": 0.57, "Bader": 2.17}, "dipole_moment_D": 0.58, "highest_filled_level_eV": -7.81, "orbital_gap_eV": 5.89, "zero_point_energy_kJ_per_mol": 22.7, "entropy_at_298_K_J_per_mol_K": 326, "strongest_harmonic_infrared_bands_[cm⁻¹,km/mol]": [[300, 16], [411, 139], [612, 267], [1978, 118]], "atoms_Å": "Al 0.000 0.000 0.000; H 0.414 -0.957 -1.171; I -0.039 2.437 -0.329; I -0.621 -0.910 2.199"}}, {"species": "AlI2", "name": "aluminium diiodide", "formula": "AlI2", "spin": "doublet", "⟨S²⟩_in_ωB97M-V": 0.753, "starts_relaxed": {"by the learned potential": 8, "by DFT, until clearly higher": 3}, "in_PBE0-D3(BJ)": {"bonds_to_the_centre": [{"ligand": "I", "count": 2, "distances_Å": {"Al–I": 2.493}, "bond_order": 1.17, "relaxed_force_constant_N_per_m": 149, "ligand's_intrinsic_charge_e": -0.17}], "angles_degrees": {"I–Al–I": [120]}, "centre's_charge_e": {"intrinsic": 0.34, "Bader": 1.42}, "centre's_intrinsic_spin_population": 0.73, "dipole_moment_D": 1.07, "highest_filled_level_eV": -6.32, "orbital_gap_eV": 2.87, "zero_point_energy_kJ_per_mol": 4.4, "entropy_at_298_K_J_per_mol_K": 327, "strongest_harmonic_infrared_bands_[cm⁻¹,km/mol]": [[279, 18], [393, 132]], "atoms_Å": "Al 0.000 0.000 0.000; I -0.530 1.346 2.031; I 2.378 -0.409 -0.625"}}, {"species": "H", "name": "hydrogen atom", "formula": "H", "smiles": "[H]", "spin": "doublet", "⟨S²⟩_in_ωB97M-V": 0.75}], "run_times": ["search over shapes, conformers and spins, with the learned potential OrbMol-v2, 2 runs (3 to 4 atoms): 10 to 18 s each on 4 vCPUs (AMD EPYC).", "PBE0-D3(BJ) relaxations and vibrations, in the DFT code, 3 runs (1 to 4 atoms): 4 to 176 s each on 4 vCPUs (AMD EPYC, Intel Xeon).", "single points in four functionals, with PBE0's charges and bond orders, in the DFT code, 3 runs (1 to 4 atoms): 7 to 63 s each on 4 vCPUs (AMD EPYC, Intel Xeon).", "PBE0 single points without and with spin–orbit coupling, in the DFT code, 3 runs (1 to 4 atoms): 3 to 21 s each on 4 vCPUs (AMD EPYC).", "CCSD(T) in a triple-zeta basis, and MP2 in a quadruple-zeta one, in the DFT code, 2 runs (3 to 4 atoms): 23 to 25 s each on 8 vCPUs (AMD EPYC).", "CCSD(T) in a triple-zeta basis, and MP2 in a quadruple-zeta one, in the DFT code (1 atoms): 2 s on 4 vCPUs (AMD EPYC).", "PBE0-D3(BJ) single points of the two unrelaxed fragments, in the DFT code (3 atoms): 7 s on 4 vCPUs (AMD EPYC)."]}